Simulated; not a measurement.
{"formula": "Fe2P", "space_group": "P-62m", "property": "the elastic constants, and the bulk, shear and Young's moduli", "method": {"name": "small strains, starting from the crystal as relaxed in rVV10", "program": "VASP 6.6.1", "run_in": "rVV10", "as_run": ["VASP strained the relaxed crystal, in rVV10."], "in_general": "The cell is strained slightly along each independent direction, its atoms are relaxed, and the elastic constants are read from the stresses, in the ground state's own method and magnetic order. The moduli are Hill's means for a dense polycrystal at 0 K. They say how a perfect crystal gives at first, and nothing of when it yields or breaks. Our DFT code, VASP or ABINIT gives the forces and stresses, and our own scripts fit the constants to them. Outside our DFT code they also relax the atoms, and they correct VASP's stress for its cutoff."}, "notes": ["VASP strained the relaxed crystal, in rVV10."], "values": {"bulk_modulus_in_GPa": 204, "shear_modulus_in_GPa": 88, "Young's_modulus_in_GPa": 230}, "structure": {"cell": {"a": 5.83, "c": 3.45}, "sites": [["Fe", "3f", 0.4099, 0, 0], ["Fe", "3g", 0.7425, 0, 0.5], ["P", "1a", 0, 0, 0], ["P", "2d", "1/3", "2/3", 0.5]], "relaxed_in": "rVV10", "starting_structure": "a measured one from the Crystallography Open Database"}, "notes_on_the_results": {"notes": ["Elastic constants in GPa (atoms relaxed under strains of about 2%, x along a and y in the plane of a and b): C₁₁ = 312, C₁₂ = 128, C₁₃ = 167, C₃₃ = 294, C₄₄ = 101.", "A polycrystal, by Hill's mean: bulk modulus 204 GPa, shear modulus 87.5 GPa, Young's modulus 230 GPa, Poisson's ratio 0.31."]}, "run_times": {"this_calculation": ["The learned potential PET-OMat, finite-difference Hessian to precondition DFT's relaxation, 5 runs (9 atoms): 13 to 14 s each on 4 vCPUs (AMD EPYC), summing to 68 s.", "VASP, rVV10 relaxation in a fixed cell for the elastic constants, 5 runs (9 atoms, 1,700 k-points, spin-polarised): from 8.8 min (2 steps) to 1.7 h (4 steps) on 16 vCPUs, summing to 3.9 h.", "Together these used 62 vCPU-hours."]}}